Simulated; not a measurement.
{"formula": "BaAg2SiSe4", "space_group": "I222", "property": "Pockels effect", "method": {"name": "r²SCAN perturbation theory for χ⁽²⁾, the Raman tensors and the Born charges, and r²SCAN+rVV10 finite displacements for the vibrations at Γ, in a clamped cell at 0 K and at low optical frequency", "program": "The DFT code, with our own scripts for combining those by Veithen, Gonze and Ghosez's formula", "known_error": "In our tests on three crystals whose gaps in r²SCAN are under 1.5 eV, CdSe's r was 0.9 times the measured one, GaAs's 1.4 times, and CuCl's had the wrong sign."}, "notes": ["r is in Voigt's notation, with x, y and z along a, b and c. Symmetry gives the entries that aren't listed, and all change sign in the inverted crystal.", "Each largest value is over all polarisations of the light and directions of the field. The field's sense, which isn't given, is the one that makes r positive, and its parts' signs follow that.", "A field E changes the refractive index n by −n³rE/2.", "The remaining notes are on the crystal's structure and ground state.", "r²SCAN+rVV10 puts Cu's and Ag's filled d levels too high, so such a compound's gap is typically 0.6 to 1.1 eV too narrow, and can close."], "values": {"largest_r_pm_per_V": 3.27, "largest_n3r_pm_per_V": 54.1, "largest_n3r_over_the_permittivity_along_the_field_pm_per_V": 4.7, "of_the_largest_r": {"light_polarised": "at θ = 48° from z and φ = 51° from x", "field": "at θ = 71° from z and φ = 37° from x", "electrons_part_pm_per_V": 0.92, "ions_part_pm_per_V": 2.35, "clamped_permittivity_along_the_field": 11.8, "vibrations_that_give_most": [{"frequency_cm-1": 54, "part_pm_per_V": 1.29, "kinetic_energy": "81% on Ag and 15% on Se"}, {"frequency_cm-1": 70, "part_pm_per_V": 0.52, "kinetic_energy": "54% on Ag, 32% on Se and 12% on Ba"}, {"frequency_cm-1": 188, "part_pm_per_V": 0.33, "kinetic_energy": "61% on Se and 38% on Ag"}]}, "of_the_largest_n3r_over_the_permittivity": {"light_polarised": "at θ = 52° from z and φ = 55° from x", "field": "at θ = 64° from z and φ = 24° from x", "refractive_index": 2.548, "r_pm_per_V": 3.18, "electrons_part_pm_per_V": 0.91, "ions_part_pm_per_V": 2.27, "clamped_permittivity_along_the_field": 11.2, "vibrations_that_give_most": [{"frequency_cm-1": 54, "part_pm_per_V": 1.44, "kinetic_energy": "81% on Ag and 15% on Se"}, {"frequency_cm-1": 188, "part_pm_per_V": 0.37, "kinetic_energy": "61% on Se and 38% on Ag"}]}, "r_pm_per_V": {"r41": -3.17, "r52": -3.0, "r63": -1.98}, "electrons_parts_pm_per_V": {"r41": -0.86, "r52": -0.81, "r63": -0.73}, "ions_parts_pm_per_V": {"r41": -2.31, "r52": -2.19, "r63": -1.25}, "refractive_indices_for_light_polarised": {"along a": 2.672, "along b": 2.584, "along c": 2.452}}, "structure": {"cell": {"a": 7.004, "b": 7.204, "c": 8.172}, "sites": [["Ag", "4i", 0, 0, 0.3116], ["Ba", "2b", 0.5, 0, 0], ["Si", "2d", 0, 0.5, 0], ["Se", "8k", 0.1869, 0.3115, 0.8436]], "relaxed_in": "r²SCAN+rVV10", "starting_structure": "a calculated one, made by putting other elements into a structure from the Materials Project or the Crystallography Open Database and relaxing it with the learned potential PET-OMat"}, "ground_state": {"method": "r²SCAN+rVV10", "program": "dft", "energy_above_hull_meV_per_atom": 0, "magnetic_order": "none"}, "notes_on_the_results": {"notes": ["The electrons' response keeps r²SCAN's own gap, which is about 0.8 eV on its k-mesh, though a mesh can miss the band edges. The cell is clamped, as above its acoustic resonances, so the part that a piezoelectric strain adds is left out.", "The product n³r is largest for about the same light and field as r."]}, "run_times": {"this_property": ["r²SCAN DFPT Raman tensors and χ⁽²⁾ with their ground state (8 atoms, 4×4×4 k-mesh, 7×7×7 k-mesh for the density and further k-points of its own for the field's response): 8.2 min on 16 vCPUs (Intel Xeon).", "r²SCAN+rVV10 finite-difference Γ-point phonons with their ground state (8 atoms, 108 k-points): 97 s on 16 vCPUs (Intel Xeon).", "r²SCAN DFPT permittivity and Born charges with their ground state (8 atoms, 108 k-points, further k-points of its own for the field's response): 34 s on 16 vCPUs (AMD EPYC).", "Together these used 2.8 vCPU-hours."]}}